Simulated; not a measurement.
{"formula": "C28H22Ag2Cl2O8", "space_group": "P-1", "property": "band gap", "method": {"name": "HSE06, without phonons or spin–orbit coupling, but for the values that name the coupling", "program": "dft", "known_error": "In our tests on 80 compounds of Cu or Ag, HSE06 missed the measured gap by 0.35 eV on average, and was usually too narrow."}, "notes": ["Coordinates of k are in the reciprocal axes of the conventional cell."], "structure": {"cell": {"a": 7.929, "b": 8.729, "c": 10.233, "alpha": 108.53, "beta": 94.05, "gamma": 110.65}, "sites": [["Ag", "2i", 0.0858, 0.2518, 0.1389], ["H", "2i", 0.1018, 0.248, 0.5115], ["H", "2i", 0.0919, 0.5327, 0.7595], ["H", "2i", 0.1591, 0.4792, 0.407], ["H", "2i", 0.208, 0.9876, 0.5464], ["H", "2i", 0.2435, 0.5427, 0.0491], ["H", "2i", 0.3497, 0.3015, 0.9766], ["H", "2i", 0.3394, 0.7546, 0.296], ["H", "2i", 0.3596, 0.5269, 0.5984], ["H", "2i", 0.3528, 0.0643, 0.9604], ["H", "2i", 0.4582, 1.0012, 0.7159], ["H", "2i", 0.4521, 0.277, 0.5298], ["C", "2i", 0.0275, 0.3675, 0.3743], ["C", "2i", 0.0062, 0.7589, 0.5637], ["C", "2i", 0.1143, 0.6391, 0.7206], ["C", "2i", 0.1808, 0.8909, 0.5959], ["C", "2i", 0.2903, 0.7751, 0.7551], ["C", "2i", 0.3212, 0.8991, 0.6911], ["C", "2i", 0.3251, 0.5238, 0.1276], ["C", "2i", 0.382, 0.3837, 0.0872], ["C", "2i", 0.3846, 0.647, 0.2658], ["C", "2i", 0.4465, 0.5128, 0.6763], ["C", "2i", 0.4429, 0.7848, 0.854], ["C", "2i", 0.4722, 0.0717, 0.0248], ["C", "2i", 0.4999, 0.3717, 0.6374], ["C", "2i", 0.4973, 0.3618, 0.186], ["O", "2i", -0.0289, 0.9566, 0.1244], ["O", "2i", 0.0682, 0.2391, 0.7536], ["O", "2i", 0.1243, 0.7633, 0.0792], ["O", "2i", 0.2187, 1.0032, 0.2984], ["Cl", "2i", 0.0635, 0.8705, 0.1901]], "relaxed_in": "r²SCAN+rVV10", "starting_structure": "a measured one from the Crystallography Open Database"}, "values": {"band_gap_eV": 2.62, "gap_type": "direct", "valence_top_at": "zone-boundary point k = (0.5, −0.5, 0)", "conduction_bottom_at": "zone-boundary point k = (0.5, −0.5, 0)", "least_direct_gap_eV": 2.62, "band_gap_with_spin_orbit_eV": 2.62}, "ground_state": {"method": "r²SCAN+rVV10", "program": "dft", "energy_above_hull_meV_per_atom": 490, "band_gap_eV": 2.04, "magnetic_order": "none"}, "notes_on_the_results": {"notes": ["Spin–orbit coupling doesn't change the gap in r²SCAN on this structure, and so is taken not to change HSE06's.", "The remaining notes are on the crystal's structure and ground state.", "Its volume ends 6% smaller than in the measured structure from which it began. The calculation leaves out thermal and zero-point expansion."]}, "run_times": {"this_property": ["HSE06 single point with band energies (62 atoms, 18 k-points, bands at 6 k-points): 35 s on 32 vCPUs (AMD EPYC).", "r²SCAN single point, 2 runs (62 atoms): 7 s (18 k-points) and 37 s (72 k-points) on 16 vCPUs (AMD EPYC).", "r²SCAN single point with band energies, 2 runs (62 atoms, 18 k-points): 22 s (bands at 38 k-points) and 33 s (bands at 95 k-points) on 16 vCPUs (AMD EPYC).", "r²SCAN+SOC single point with band energies (62 atoms, 18 k-points, with a search for the band edges over many further k-points): 29 s on 16 vCPUs (AMD EPYC).", "Together these used 53 vCPU-minutes.", "Of these, the runs added for a study of the band edges with spin–orbit coupling (methods run: r²SCAN, r²SCAN+SOC) used 34 vCPU-minutes.", "A calculation may also rest on runs that weren't added for it."]}}